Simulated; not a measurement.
{"material": "amorphous InGaZnO₄", "defect": "interstitial Mg", "method": "These results are calculated by density functional theory, in the hybrid HSE06 unless a key names another functional. The film is modelled by 6 periodic cells, with no surface, which were chosen from 8 for a low energy and a wide gap. First the learned potential PET-MAD-S 1.6 quenched them from the melt at about 60 K/ps, with springs to keep hot anions from pairing. r²SCAN then aged each by keeping whichever of over 100 local disturbances lowered it, and r²SCAN+rVV10 relaxed it to zero stress. Plain r²SCAN then relaxed its atoms once more. Each site is a random hollow of a cell. The film only relaxes about the defect, and isn't melted or annealed with it, so an impurity that was there during growth may be bonded otherwise. The search can move the defect by a bond or more, and to another place at each charge. Our plane-wave PAW DFT code relaxed each charge at fixed volume and spin, first in r²SCAN (500 eV) from distorted starts and from the neighbouring charges' structures, and then in HSE06 (450 eV) from the best of those, at the k-point (¼, ¼, ¼), with Γ too for the band edges. Spin–orbit coupling and zero-point motion are left out. Charged cells have Kumagai and Oba's correction, and vertical levels that of Gake et al., both in our own code, with the film's dielectric constants from perturbation theory in r²SCAN, at Γ in one to three of its cells.", "known_error": "In our tests, mostly on vacancies, H and main-group guests in oxides and nitrides, a site's thermodynamic level in HSE06 moved by 0.05 eV in VASP at the same structures (root mean square), by 0.2 in a cell four times as large, and by 0.2 with 60% more starts, which moved a mean of six sites by 0.1. Most hardly moved, and a few by 1 eV or more. Those starts moved HSE06's vertical levels by 0.4 eV, and formation energies in both HSE06 and r²SCAN by 0.2, apart from two sites in Si₃N₄. Where we compared them, HSE06's gaps of such cells lay from about 1.5 eV under measured ones (SiO₂ and AlN) to about 1 over (Nb₂O₅), so whether a level near an edge is in a real film's gap isn't settled.", "check_against_measurements": "In HSE06, eleven vertical levels in amorphous oxides were 0.9 eV from measured absorption, photoemission and detrapping energies (root mean square), which misses our bar of 0.6, though an absorption also has the attraction that these leave out. The error in a change was 1.2 eV, against 2.1 for predicting none. HSE06's thermodynamic levels in two silicate glasses failed against redox potentials in melts: under 80% of pairs were in order, and changes were worse than predicting none. A melt compensates each charge and these cells don't, and the errors follow the defect's charge, by about 1 eV for each unit.", "definitions": "A level is the Fermi level at which two relaxed charges are equal in energy, whatever barrier lies between them. A vertical level keeps the atoms of its first charge, and has no attraction between electron and hole. Each method's edges are its own highest filled and lowest empty levels of the same cell with nothing added. They can be tail states, and they and the film's own traps can lie on the miscoordinated atoms that a fast quench leaves. U is the level at which a charge gains an electron less that at which it loses one. It is given only at sites where every carrier is on or beside the defect, and the spin on the Mg changes in both steps with no bond between anions made or broken, so its mean needn't be the difference of the mean levels. A carrier counts as spread if under about half of it lies in a sphere of 15 atoms' volume. So small a cell can't hold a shallow, hydrogen-like state. A state with no unpaired electron is spin-restricted. Each method has its own state of each charge, which is the lowest that it found, except that one with a spread carrier has to be 0.7 eV lower to count, and one with a carrier trapped elsewhere 0.5 eV. Charges that weren't tried can be lower, as the film itself can trap further carriers. A bond is any contact within 0.45 Å of the covalent radii's sum that no third atom bridges at over 80°. Formation energies have the Fermi level at the method's own valence edge, and exchange atoms with hcp Mg. They leave out what the glass itself gained, where undoing the defect shows a gain. If the Mg held all the change, its formal valence would be the charge. An atom's spin or share is that in its Voronoi cell.", "charges_tried": ["+2", "+1", "0"], "site": "6 of 6", "place_angstrom": [9.48, 0.53, 8.01], "the_host_cells_atoms_by_number_of_bonds_in_r2scan": {"Ga": {"4": 10, "5": 4, "6": 1}, "In": {"5": 8, "6": 7}, "O": {"3": 29, "4": 31}, "Zn": {"3": 1, "4": 10, "5": 4}}, "structure_before_relaxing_made_from_the_r2scan_host": {"lattice_angstrom": [[10.852, 0.009, 0.116], [0.005, 11.096, 0.023], [0.115, 0.02, 10.898]], "positions_angstrom": {"Ga1": [1.98, 8.16, 0.97], "Ga2": [5.51, 4.21, 3.62], "Ga3": [10.78, 1.68, 2.45], "Ga4": [3.16, 4.22, 8.77], "Ga5": [2.85, 0.72, 4.8], "Ga6": [7.01, 8.14, 6.9], "Ga7": [9.15, 3.21, 10.74], "Ga8": [-0.01, 5.17, 2.72], "Ga9": [3.76, 7.09, 9.47], "Ga10": [5.55, 5.18, 7.57], "Ga11": [4.86, 7.73, 2.02], "Ga12": [4.9, 6.99, 5.09], "Ga13": [1.64, 10.48, 9.37], "Ga14": [3.97, 1.52, 7.95], "Ga15": [0.06, 2.41, 5.04], "In16": [0.74, 5.44, 10.12], "In17": [9.33, 0.13, 10.84], "In18": [3.83, 9.48, 6.91], "In19": [6.89, 8.58, 10.39], "In20": [1.81, 6.89, 6.87], "In21": [9.7, 8.4, 8.48], "In22": [9.42, 7.43, 0.89], "In23": [0.25, 2.29, 8.01], "In24": [10.63, 9.72, 3.07], "In25": [7.03, 9.74, 2.78], "In26": [8.84, 0.07, 5.67], "In27": [7.78, 1.88, 2.81], "In28": [2.65, 11.22, 1.82], "In29": [6.36, 1.34, 10.68], "In30": [6.59, 5.05, 0.94], "O31": [7.24, 0.03, 4.24], "O32": [2.4, 2.44, 8.46], "O33": [6.36, 2.83, 1.26], "O34": [9.89, 6.07, 4.13], "O35": [5.69, 9.21, 1.35], "O36": [6.45, 10.56, 9.72], "O37": [4.61, 5.48, 9.2], "O38": [4.25, 0.77, 0.54], "O39": [7.52, 0.29, 1.38], "O40": [4.84, 8.38, 10.06], "O41": [3.23, 7.75, 5.34], "O42": [2.32, 6.85, 10.66], "O43": [8.4, 1.73, 9.76], "O44": [2.53, 4.11, 10.57], "O45": [-0.14, 0.96, 6.41], "O46": [4.26, 1.05, 6.19], "O47": [8.71, 8.5, 2.8], "O48": [10.74, 3.49, 9.83], "O49": [7.59, 7.55, 8.59], "O50": [2.96, 8.03, 8.11], "O51": [9.97, 6.67, 9.68], "O52": [7.92, 4.44, 10.33], "O53": [2.38, 10.36, 5.8], "O54": [7.41, 1.24, 6.77], "O55": [4.79, 6.08, 1.21], "O56": [9.07, 9.21, 10.45], "O57": [1.63, 5.49, 5.31], "O58": [1.62, 2.02, 1.53], "O59": [10.26, 9.62, 5.09], "O60": [10.41, 0.04, 1.59], "O61": [4.02, 0.57, 3.37], "O62": [1.85, 5.41, 2.53], "O63": [0.33, 8.14, 1.71], "O64": [2.05, 2.44, 4.96], "O65": [2.31, 9.88, 11.06], "O66": [9.35, 2.55, 1.52], "O67": [4.03, 3.65, 2.54], "O68": [5.84, 9.59, 6.77], "O69": [3.09, 8.12, 2.42], "O70": [3.36, 10.88, 8.65], "O71": [6.24, 2.58, 4.07], "O72": [5.53, 6.85, 6.8], "O73": [7.85, 7.39, 5.49], "O74": [10.42, 3.55, 6.54], "O75": [10.58, 7.14, 6.85], "O76": [5.79, 7.75, 3.66], "O77": [4.19, 3.95, 7.16], "O78": [1.3, 11.23, 3.43], "O79": [8.48, 9.68, 7.24], "O80": [10.24, 5.44, 1.14], "O81": [9.61, 1.44, 4.08], "O82": [7.25, 4.56, 7.67], "O83": [7.41, 6.98, 0.69], "O84": [0.5, 0.83, 9.68], "O85": [4.46, 5.23, 4.71], "O86": [0.61, 9.52, 8.22], "O87": [7.01, 5.08, 3.0], "O88": [1.76, 5.32, 8.25], "O89": [5.48, 2.07, 8.86], "O90": [0.21, 3.41, 3.37], "Zn91": [6.93, 10.81, 7.91], "Zn92": [4.45, 10.25, 10.31], "Zn93": [3.23, 5.01, 1.14], "Zn94": [7.74, 6.73, 3.68], "Zn95": [10.51, 5.32, 5.87], "Zn96": [1.59, 2.38, 10.54], "Zn97": [7.19, 2.69, 8.01], "Zn98": [9.67, 7.8, 5.23], "Zn99": [2.2, 3.36, 3.05], "Zn100": [2.99, 4.13, 5.66], "Zn101": [5.96, 1.13, 5.34], "Zn102": [0.63, 10.22, 6.4], "Zn103": [4.82, 1.91, 2.2], "Zn104": [8.26, 5.74, 8.96], "Zn105": [2.43, 6.71, 3.83], "Mg106": [9.48, 0.53, 8.01]}}, "gap_in_hse06_ev": 2.77, "gap_in_r2scan_ev": 1.54, "levels": [{"charges": "+2/+1", "above_valence_edge_in_hse06_ev": null, "below_conduction_edge_in_hse06_ev": null, "notes_on_hse06": ["Here there is no value, as a carrier is spread over the cell at charge +1."]}, {"charges": "+1/0", "above_valence_edge_in_hse06_ev": null, "below_conduction_edge_in_hse06_ev": null, "notes_on_hse06": ["Here there is no value, as a carrier is spread over the cell at charge +1 and 0."]}], "states_in_hse06": [{"charge": "+2", "unpaired_electrons": 0, "lowest_of_the_charges_tried_at_fermi_levels": "throughout the gap", "formation_energy_in_r2scan_ev": -5.43, "correction_included_in_hse06_ev": 0.65, "bonds_of_the_added_Mg": "O at 2.02, O at 2.03, O at 2.05, O at 2.12, O at 2.18 Å", "unpaired_electrons_tried_in_either_method": [0], "starts": {"HSE06": 1, "r²SCAN": 6}, "largest_force_ev_per_angstrom": 0.008, "relaxed_positions_of_atoms_that_moved_over_0.15_angstrom": {"Ga7": [9.19, 3.01, 10.62], "In17": [9.17, -0.04, 11.22], "In18": [3.86, 9.37, 7.06], "In23": [0.64, 3.04, 7.8], "In24": [10.76, 9.69, 3.16], "O35": [5.74, 9.05, 1.28], "O39": [7.36, 0.27, 1.5], "O40": [4.91, 8.43, 9.78], "O43": [8.65, 1.4, 9.77], "O45": [-0.07, 1.17, 6.66], "O46": [4.26, 1.21, 6.17], "O47": [8.61, 8.45, 2.7], "O49": [7.72, 7.67, 8.46], "O50": [2.82, 7.94, 8.16], "O52": [7.89, 4.18, 10.2], "O53": [2.5, 10.38, 5.97], "O60": [10.39, 0.05, 1.8], "O73": [7.83, 7.64, 5.43], "O74": [10.28, 3.69, 6.41], "O78": [1.5, 10.99, 3.52], "O79": [8.82, 10.19, 7.56], "O82": [7.21, 4.74, 7.66], "O83": [7.51, 6.76, 0.23], "O84": [0.57, 0.78, 9.82], "O86": [0.51, 9.77, 8.27], "O88": [1.64, 5.05, 8.19], "Zn95": [10.47, 5.42, 5.76], "Zn97": [7.04, 2.88, 7.78], "Zn104": [8.24, 5.8, 9.16], "Mg106": [10.02, 0.4, 8.49]}}, {"charge": "+1", "unpaired_electrons": 1, "carriers": "some spread over the cell", "bonds_of_the_added_Mg": "O at 2.01, O at 2.02, O at 2.06, O at 2.13, O at 2.19 Å", "atoms_with_most_spin": [{"atom": "In24", "spin": 0.03, "from_the_added_atom_angstrom": 5.7, "bonds": "O at 2.01, O at 2.05, O at 2.06, O at 2.12 Å"}], "unpaired_electrons_tried_in_either_method": [1], "starts": {"HSE06": 2, "r²SCAN": 11}, "largest_force_ev_per_angstrom": 0.01, "relaxed_positions_of_atoms_that_moved_over_0.15_angstrom": {"Ga7": [9.19, 3.01, 10.61], "In17": [9.21, -0.04, 11.21], "In18": [3.86, 9.37, 7.08], "In23": [0.64, 3.05, 7.79], "In24": [10.8, 9.69, 3.17], "O35": [5.72, 9.06, 1.27], "O39": [7.38, 0.27, 1.48], "O40": [4.91, 8.43, 9.75], "O43": [8.65, 1.4, 9.76], "O45": [-0.07, 1.17, 6.66], "O46": [4.26, 1.22, 6.17], "O47": [8.58, 8.42, 2.68], "O49": [7.71, 7.67, 8.45], "O50": [2.81, 7.94, 8.16], "O52": [7.89, 4.18, 10.19], "O53": [2.51, 10.39, 5.97], "O60": [10.4, 0.04, 1.81], "O73": [7.83, 7.63, 5.43], "O74": [10.26, 3.69, 6.4], "O78": [1.52, 11.02, 3.53], "O79": [8.81, 10.19, 7.56], "O82": [7.21, 4.75, 7.65], "O83": [7.5, 6.75, 0.21], "O84": [0.55, 0.76, 9.83], "O86": [0.52, 9.77, 8.26], "O88": [1.64, 5.05, 8.2], "Zn95": [10.45, 5.42, 5.76], "Zn97": [7.05, 2.88, 7.78], "Zn102": [0.71, 10.34, 6.35], "Zn104": [8.24, 5.81, 9.15], "Mg106": [10.01, 0.41, 8.47]}}, {"charge": "0", "unpaired_electrons": 0, "carriers": "some spread over the cell", "bonds_of_the_added_Mg": "O at 2.01, O at 2.02, O at 2.06, O at 2.12, O at 2.21 Å", "other_minima": [{"uncorrected_energy_over_this_in_hse06_ev": 0.6, "unpaired_electrons": 2}], "unpaired_electrons_tried_in_either_method": [0, 2], "starts": {"HSE06": 2, "r²SCAN": 29}, "largest_force_ev_per_angstrom": 0.021, "relaxed_positions_of_atoms_that_moved_over_0.15_angstrom": {"Ga6": [6.88, 8.07, 6.86], "Ga7": [9.2, 3.01, 10.61], "In17": [9.28, -0.04, 11.2], "In18": [3.87, 9.37, 7.09], "In23": [0.64, 3.06, 7.78], "In24": [10.92, 9.66, 3.21], "In30": [6.62, 4.95, 0.83], "O32": [2.51, 2.41, 8.56], "O35": [5.7, 9.07, 1.25], "O40": [4.91, 8.44, 9.71], "O43": [8.64, 1.4, 9.76], "O45": [-0.04, 1.18, 6.67], "O46": [4.27, 1.23, 6.19], "O47": [8.53, 8.35, 2.65], "O49": [7.71, 7.67, 8.43], "O50": [2.81, 7.94, 8.16], "O52": [7.89, 4.17, 10.18], "O53": [2.53, 10.38, 5.95], "O60": [10.4, 0.01, 1.87], "O72": [5.4, 6.93, 6.76], "O73": [7.84, 7.61, 5.42], "O74": [10.24, 3.69, 6.4], "O78": [1.53, 11.1, 3.55], "O79": [8.81, 10.19, 7.55], "O82": [7.2, 4.75, 7.64], "O83": [7.48, 6.74, 0.17], "O84": [0.51, 0.73, 9.87], "O86": [0.52, 9.77, 8.25], "O88": [1.65, 5.05, 8.2], "Zn95": [10.42, 5.43, 5.76], "Zn97": [7.06, 2.87, 7.78], "Zn102": [0.72, 10.36, 6.35], "Zn104": [8.23, 5.81, 9.14], "Mg106": [10.0, 0.41, 8.46]}}]}